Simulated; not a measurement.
{"formula": "MgAl2TiO6", "space_group": "R3", "property": "point defect", "of": {"defect": "Sc on Mg's site"}, "method": {"name": "r²SCAN supercell at one k-point, searched from several starting structures in PBEsol, relaxed in VASP, given its energies by single points in our DFT code, corrected for its size, and set against HSE06's band edges", "program": "VASP 6.6.1 for the supercells' structures, with our DFT code for their energies, our DFT code for the band edges and the permittivity, and pydefect 0.10.1 for the correction", "known_error": "Twenty donors' levels were 0.15 eV from measured ones on average, but the seven deeper than 0.1 eV were 0.4 off and the worst 1.4; formation energies were 0.5 eV off for Schottky and Frenkel pairs, nearly all in halides, and a like calculation of neutral oxygen vacancies was 0.8 eV off. All those tests but the oxygen vacancies' had VASP's energies for the supercells, and not our DFT code's. The cells weren't relaxed again in our DFT code, which would usually change the energies only slightly. A capture's relaxation and emission peak are more sensitive to that."}, "notes": ["Charges from +1 to −1 were calculated, in a supercell of 80 atoms whose images lie 9.8 Å apart. There, at one mean-value k-point, away from Γ, VASP relaxed ten defect structures with PBEsol, and then, with r²SCAN, the best at each charge that the defect held. A relaxation stops, often at its first step in the second functional, once it is predicted to gain under 4 meV more in the first or 8 meV in the second, and that gain is counted. One that runs out of steps may have up to 50 meV left. The size correction (after Kumagai and Oba) uses a static permittivity of 13.8 to 15.0 by axis.", "Only the nearest neighbours are listed, so longer bonds may be left out. In such a compound of Ti, HSE06's gap may be too wide as well as too narrow, and the levels' depths err with it. The edges' error also passes into the formation energies of charged states, and of those with a shallow or localised carrier.", "The remaining notes are on the crystal's structure and ground state.", "In a wide-gap oxide of Ti, V, Nb, Ta, Mo or W, the gap in r²SCAN is typically 0 to 15% below the measured edge of absorption, by our tests."], "caution": "Some of these results are doubtful; see the notes after them.", "structure": {"cell": {"a": 4.918, "c": 13.263}, "sites": [["Mg", "3a", 0, 0, 0], ["Al", "3a", 0, 0, 0.2132], ["Al", "3a", 0, 0, 0.7088], ["Ti", "3a", 0, 0, 0.5036], ["O", "9b", 0.03, 0.3474, 0.7814], ["O", "9b", 0.0552, 0.7004, 0.2782]], "relaxed_in": "r²SCAN", "starting_structure": "a calculated one from the Alexandria database"}, "values": {"host_band_gap_eV": 5.24, "stable_charges": [1, 0], "further_charges_may_be_stable": true, "transition_levels": [{"charges": "+1/0", "above_valence_band_eV": 4.07, "below_conduction_band_eV": 1.17, "kind": "electron localised at the defect"}], "formation_energy_with_fermi_level_at_valence_band_top_eV": {"+1": -3.65, "0": 0.41}, "formation_energy_with_fermi_level_in_mid_gap_eV": -1.03, "growth_for_these_energies": {"favours_the_defect": "most", "chemical_potentials_from_elements_at_0_K_eV": {"Sc": -3.96, "Mg": -2.44}, "in_equilibrium_with": ["the phases into which the crystal would decompose, in its place", "solid MgTi₂O₅ from the Materials Project", "solid Mg₁₁Ti₂₅O₆₀ from the Materials Project", "solid Sc₂TiO₅ from the Materials Project"]}, "unpaired_electrons": {"+1": 0, "0": 1}, "capture_of_a_carrier": {"charge_before": 0, "captures": "hole", "zero_phonon_line_eV": 4.07, "relaxation_energy_eV": 0.91, "mean_phonon_energy_meV": 82, "huang_rhys_factor": 11.1, "classical_barrier_to_nonradiative_capture_eV": 2.76, "emission_peak_if_radiative_eV": 3.16, "emission_width_at_300_K_eV": 0.67}}, "ground_state": {"method": "r²SCAN", "program": "our DFT code", "energy_above_hull_meV_per_atom": 46, "magnetic_order": "none"}, "notes_on_the_results": {"notes": ["Aligned by the mean electrostatic potential, HSE06's valence-band top lies 0.80 eV below r²SCAN's, and its conduction-band bottom 0.55 eV above r²SCAN's, whose gap is 3.89 eV with the supercell's settings. Unless it is said below, a deep level stays put while those edges move, so its depth changes by that edge's shift.", "The formation energies and levels are from single points in our DFT code with r²SCAN, at the same k-point, on the structures that VASP relaxed: the perfect cell's and the defect's at charges of +1 and 0, and also as the trapped electron distorts it. The elements' energies are our DFT code's too, as the chemical potentials are. The structures, the spins, the orbitals that decide which states count and the relaxation that follows a capture are VASP's. So are r²SCAN's own gap and band edges above, and the energy by which the perfect crystal traps a carrier, which therefore compares only roughly with the energies here.", "At the level (+1/0) the electron is localised on a single Ti (one with 6 O neighbours). Its energy is taken from the orbital that it fills, in the distorted cell with that orbital empty, since r²SCAN would spread it out, and moves with the conduction-band bottom from r²SCAN to HSE06. It isn't known whether the defect can turn negative, since no starting structure put a second electron into the first one's distortion.", "At a charge of +1, it has 6 O at 2.02 to 2.20 Å, where Mg had 6 O at 2.00 to 2.16 Å. At a charge of 0 the defect has the localised electron. 88% of its orbital is on one Ti. The Ti's 6 bonds to O, of 1.90 to 2.05 Å, lengthen by between 0.02 and 0.14 Å.", "These energies put the crystal 46 meV per atom above its competing phases of other formulas, so it is taken as level with them, which narrows the chemical potentials' range or fixes them.", "At a charge of 0 the defect can capture a hole from the valence-band top, which frees 4.07 eV. The atoms then move, by 1.1 amu^½ Å in mass-weighted distance, and give 0.91 eV to phonons, so the emission peaks at 3.16 eV. Of that relaxation, 0.34 eV is the correction for the cell's size, mostly for the ions' polarisation beyond it. The motion and its forces are only those within the cell. By the forces that set off that motion, the phonons' mean energy is 82 meV, and so the Huang–Rhys factor is 11. That makes the band 0.64 eV wide at half its height in the cold, and 0.67 eV at 300 K. The two states' parabolas cross 2.8 eV up, which is the classical barrier to capture without light. Any error in HSE06's gap passes into these energies. Stiff modes rule the phonons' mean energy, so the Huang–Rhys factor is a lower bound. The hole is taken from its band's edge, though by this method it first traps itself in this crystal, by 0.71 eV, which would lower the zero-phonon line by as much. In our tests in GaN, this method's emission peaks were 0.15 to 0.9 eV too low.", "Where Sc has a partly filled d or f shell, its levels are less sure, since r²SCAN misplaces such a shell. At a charge of −1 the extra electrons spread widely from each of the search's usual starting structures that settled in PBEsol, whose conduction band lies too low. So four distorted starting structures were relaxed again at a k-point where that band lies 0.06 eV higher. None gave a settled structure with those electrons localised in the gap. A DX centre isn't ruled out.", "By this method an electron also traps itself in the perfect crystal, by 0.86 eV, so no more than the rest of its depth binds it to the defect.", "O₂ is taken as no richer than at 1000 K and 1 bar, and all else is at 0 K. With the Fermi level less than 3.65 eV above the valence-band top its energy is below zero, so it would form until it had pushed the Fermi level back."]}, "run_times": {"this_property": ["Our DFT code, r²SCAN single point (10 atoms, 100 k-points): 6 s on 4 vCPUs (Intel Xeon).", "Our DFT code, HSE06 single point with band energies (10 atoms, 4×4×4 k-mesh, bands at 2 k-points): 18 s on 16 vCPUs (Intel Xeon).", "Our DFT code, r²SCAN single point with band energies (10 atoms, 6×6×6 k-mesh, bands at 4 k-points): 11 s on 4 vCPUs (Intel Xeon).", "Our DFT code, r²SCAN DFPT Γ-point phonons, permittivity and Born charges with their ground state (10 atoms, 100 k-points, further k-points of its own for the field's response): 15 s on 16 vCPUs (Intel Xeon).", "pydefect, finite-size charge corrections, 18 runs: 2 to 3 s each on 4 vCPUs, summing to 43 s.", "Our DFT code, r²SCAN single point, 4 runs (80 atoms, 1 k-point): from 39 s (charged cell) to 1.8 min (spin-polarised) on 4 vCPUs (Intel Xeon), summing to 3.8 min.", "Our DFT code, r²SCAN single point with band energies (10 atoms, 6×6×6 k-mesh, bands at 18 k-points): 7 s on 4 vCPUs (Intel Xeon).", "Its runs, timed or not, include those on the perfect crystal, and any on an element, but not those behind its hull of competing phases."]}}